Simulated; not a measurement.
{"formula": "Mg4IrIn3", "space_group": "P4/mmm", "property": "plasma frequency and Fermi velocity", "method": {"name": "r²SCAN", "program": "The DFT code and BoltzTraP2 26.3.1", "known_error": "In our tests on 28 metals, its plasma frequencies missed the measured ones by 13% in the median and were mostly too high, most of all in the magnets Fe and FeSn, at 1.7 and 2.6 times the measured."}, "notes": ["BoltzTraP2 interpolated the bands from 2079 irreducible k-points. The sums over the Fermi surface are at 300 K, without spin–orbit coupling. The plasma frequency is Drude's, unscreened. All electrons are taken to have one mean free path λ, which isn't calculated. Correlations that make electrons heavier are left out."], "values": {"plasma_frequency_eV": 7.06, "rms_fermi_velocity_1e5_m_per_s": 10.6, "resistivity_times_mean_free_path_1e-16_ohm_m2": 11.3, "lowest_plasma_frequency_eV": 6.61, "highest_plasma_frequency_eV": 7.27, "resistivity_times_mean_free_path_along_best_axis_1e-16_ohm_m2": 10.8, "resistivity_times_mean_free_path_along_worst_axis_1e-16_ohm_m2": 12.7}, "structure": {"cell": {"a": 3.174, "c": 16.33}, "sites": [["Mg", "2g", 0, 0, 0.0891], ["Mg", "2g", 0, 0, 0.3627], ["Ir", "1c", 0.5, 0.5, 0], ["In", "1d", 0.5, 0.5, 0.5], ["In", "2h", 0.5, 0.5, 0.2276]], "relaxed_in": "r²SCAN", "starting_structure": "a calculated one from the Alexandria database"}, "ground_state": {"method": "r²SCAN", "program": "dft", "energy_above_hull_meV_per_atom": 46, "magnetic_order": "none"}, "notes_on_the_results": {"notes": ["The plasma frequency is 7.27 eV in the ab plane and 6.61 along c, with a root mean square of 7.06. On their own k-mesh, these sums have 0.35 states per eV and atom at the Fermi level.", "The resistivity times λ is 10.8 × 10⁻¹⁶ Ω m² in the ab plane and 12.7 along c, with a harmonic mean of 11.3."]}, "run_times": {"this_property": ["r²SCAN single point with band energies, 2 runs (8 atoms, 288 k-points): 11 s (bands at 63 k-points) and 16 s (bands at 144 k-points) on 4 vCPUs (AMD EPYC).", "r²SCAN single point with band energies, 7 runs (8 atoms, 288 k-points): from 12 s (bands at 320 k-points) to 32 s (bands at 2,079 k-points) on 16 vCPUs (AMD EPYC), summing to 2.0 min.", "BoltzTraP2, band interpolation and Boltzmann transport, 5 runs (8 atoms, 6 bands): from 12 s (330 irreducible k-points) to 36 s (2,079 irreducible k-points) on 4 vCPUs (Intel Xeon), summing to 94 s.", "Together these used 40 vCPU-minutes."]}}